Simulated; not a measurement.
{"formula": "Sc6AsS5", "space_group": "C2/m", "property": "Bader charges", "method": {"name": "r²SCAN, with Bader's analysis of the density", "program": "our DFT code", "known_error": "In our tests on over 100 crystals, our DFT code's and VASP's mean charges of an element differed by 0.01 e in the median, and by about 0.3 e at most, in perchlorates, where our DFT code's match a calculation with all the electrons."}, "notes": ["A Bader charge is not an oxidation state: in a salt it's usually smaller, and in an alloy it also counts how the atoms share the space.", "Our own script averages the atoms' charges, and gives any maximum of the density on a bond between two like atoms of a non-metal or metalloid to those atoms.", "Electrons between the atoms, as in an electride, count as an atom's unless the density has a maximum there."], "values": {"mean_charges_e": {"Sc": 1.64, "As": -1.82, "S": -1.6}, "mean_basin_volumes_Å3": {"Sc": 10.8, "As": 28.2, "S": 25.0}}, "structure": {"cell": {"a": 6.437, "b": 11.146, "c": 6.441, "beta": 109.44}, "sites": [["Sc", "4i", 0.2518, 0, 0.7469], ["Sc", "8j", 0.2474, 0.3325, 0.747], ["As", "2a", 0, 0, 0], ["S", "2d", 0, 0.5, 0.5], ["S", "4g", 0, 0.333, 0], ["S", "4h", 0, 0.1662, 0.5]], "relaxed_in": "r²SCAN", "starting_structure": "a calculated one from the Alexandria database"}, "ground_state": {"method": "r²SCAN", "program": "our DFT code", "energy_above_hull_meV_per_atom": 12, "magnetic_order": "none"}, "run_times": {"this_property": ["Our DFT code, r²SCAN single point with Bader charges (12 atoms, 8×8×8 k-mesh): 17 s on 16 vCPUs (AMD EPYC)."]}}